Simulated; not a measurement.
{"formula": "KSbF6", "space_group": "P4_2/mcm", "property": "Seebeck coefficient against doping and temperature", "of": {"carriers": "electrons"}, "method": {"name": "Boltzmann equation at a constant relaxation time, on HSE06's bands with spin–orbit coupling, as our own script fitted them to its levels and r²SCAN's", "program": "The DFT code and BoltzTraP2 26.3.1", "known_error": "In our only tests with gaps over 1 eV in r²SCAN, on three oxides and TiCoSb, whose gaps reach 2.2 eV, it fell short of all 14 measured coefficients, typically by a third. Our checks add no k-points between the lines that a note describes, so a value can occasionally be off by several times what they show, above all where many bands cross near an edge, as in a supercell."}, "notes": ["Each mass is that of one parabolic band with as many electrons and the same conductivity or Seebeck coefficient.", "The values without an axis are for grains of all orientations side by side.", "While one sign of carrier conducts, the coefficient depends on how the relaxation time changes with energy, and not on its length. The second set of values has scattering in proportion to the density of states, which in doped crystals missed measurements by more, nearly always falling short, and sometimes had the wrong sign.", "The highest power factor is sought among the dopings of 10¹⁷ to 10²¹ per cm³ that give the coefficient the carriers' own sign, and leave the Fermi level within 0.5 eV of the gap.", "Doping only moves the Fermi level in the static crystal's bands, which is crude at 10²¹ per cm³. Phonon drag and polarons are left out, and whether the crystal can be so doped or so heated isn't calculated.", "The remaining notes are on the crystal's structure and ground state.", "The gap of a halide in r²SCAN is typically 25 to 35% too narrow, by our tests."], "values": {"net_doping_per_cm3": [1e+18, 1e+19, 1e+20, 1e+21], "seebeck_coefficient_microvolt_per_K": {"300 K": [-472, -277, -109, -26], "600 K": [-563, -366, -180, -52], "900 K": [-617, -420, -228, -75]}, "seebeck_coefficient_with_scattering_by_density_of_states_microvolt_per_K": {"300 K": [-425, -232, -75, -4], "600 K": [-512, -316, -133, -14], "900 K": [-562, -365, -175, -26]}, "seebeck_coefficient_by_axis_microvolt_per_K": {"a": {"300 K": [-472, -277, -108, -26], "600 K": [-563, -366, -179, -51], "900 K": [-616, -418, -226, -73]}, "c": {"300 K": [-472, -277, -110, null], "600 K": [-564, -367, -181, null], "900 K": [-620, -422, -231, null]}}, "conductivity_over_relaxation_time_1e18_per_ohm_m_s": {"300 K": [0.032, 0.32, 3.1, 25], "600 K": [0.031, 0.3, 3.0, 24], "900 K": [0.029, 0.29, 2.8, 22]}, "conductivity_over_relaxation_time_by_axis_1e18_per_ohm_m_s": {"a": {"300 K": [0.033, 0.33, 3.2, 24], "600 K": [0.031, 0.31, 3.0, 24], "900 K": [0.029, 0.29, 2.8, 22]}, "c": {"300 K": [0.031, 0.31, 3.0, null], "600 K": [0.029, 0.29, 2.9, null], "900 K": [0.028, 0.28, 2.7, null]}}, "fermi_level_above_the_conduction_band_bottom_eV": {"300 K": [-0.08, -0.01, 0.08, 0.37], "600 K": [-0.21, -0.09, 0.06, 0.36], "900 K": [-0.37, -0.19, 0.01, 0.34]}, "conductivity_mass_in_electron_masses": {"300 K": [0.87, 0.88, 0.91, 1.1], "600 K": [0.92, 0.92, 0.95, 1.2], "900 K": [0.98, 0.98, 1.0, 1.3]}, "seebeck_mass_in_electron_masses": {"300 K": [0.84, 0.85, 0.86, 0.85], "600 K": [0.86, 0.86, 0.87, 0.88], "900 K": [0.87, 0.87, 0.88, 0.86]}, "highest_power_factor_over_relaxation_time_1e10_W_per_m_K2_s": {"300 K": 3.7, "600 K": 10, "900 K": 17}, "doping_at_that_power_factor_per_cm3": {"300 K": 7e+19, "600 K": 2e+20, "900 K": 3e+20}, "seebeck_coefficient_at_that_power_factor_microvolt_per_K": {"300 K": -130, "600 K": -140, "900 K": -148}, "gap_of_these_bands_eV": 7.72}, "structure": {"cell": {"a": 5.231, "c": 9.71}, "sites": [["K", "2b", 0, 0, 0.25], ["Sb", "2c", 0.5, 0.5, 0], ["F", "4i", 0.243, 0.243, 0], ["F", "8o", 0.3181, 0.3181, 0.3632]], "relaxed_in": "r²SCAN", "starting_structure": "a calculated one from the Materials Project"}, "ground_state": {"method": "r²SCAN", "program": "dft", "energy_above_hull_meV_per_atom": 0, "magnetic_order": "none"}, "notes_on_the_results": {"notes": ["The bands are r²SCAN's, corrected by a fit to HSE06's own levels at 36 k-points. Near the edges the fit misses a point that is left out of it by about 2 meV, on average.", "The bands have a gap of 7.72 eV, against a gap of 6.25 eV in r²SCAN with spin–orbit coupling.", "Within 0.3 eV of their bottom, the conduction bands have minima at Γ (one valley).", "The sums count the calculated bands' states within 1.2 eV of the band edges, with BoltzTraP2's limit on the Fermi function's argument (fd._FD_XMAX) set to 60. For the second set, our script finds the mean squared velocity at each energy in bins of 0.005 meV, on up to eight randomly shifted k-meshes.", "BoltzTraP2 interpolated the bands from 133 k-points that symmetry leaves distinct, and misses further points near the edges by about 1 meV. The crystal's lattice planes lie up to 9.7 Å apart, so each k-point near a band edge was put on a line of 12 across the zone, at right angles to those planes. As a check, the sums were repeated with lines of half as many, and with a Fourier series that is smoother from one line to the next, each time with other random shifts. That changes the given tables of Seebeck coefficients and conductivities by 5% or less, with a coefficient's size taken as at least 86 μV/K and at most 500. Any that it changes by over 5%, or doesn't give, is null, as is an axis's coefficient wherever its conductivity is. So is any mass or power factor that rests on one, or itself changes by over 10%, or whose best doping isn't settled."]}, "run_times": {"this_property": ["r²SCAN+SOC single point with band energies, 3 runs (16 atoms, 36 k-points): from 9 s (bands at 6 k-points) to 19 s (bands at 47 k-points) on 16 vCPUs (AMD EPYC), summing to 41 s.", "Gaussian-process model of a hybrid's correction to the bands, 3 runs: 1 to 2 s each on 4 vCPUs (Intel Xeon), summing to 5 s.", "HSE06+SOC single point with band energies, 2 runs (16 atoms, 18 k-points, light settings): 79 s (bands at 12 k-points) and 1.9 min (bands at 18 k-points) on 16 vCPUs (AMD EPYC).", "r²SCAN+SOC single point with band energies (16 atoms, 36 k-points, bands at 92 k-points): 40 s on 16 vCPUs (Intel Xeon).", "BoltzTraP2, band interpolation and Boltzmann transport, 3 runs (16 atoms, 24 bands): from 30 s (72 irreducible k-points) to 55 s (133 irreducible k-points) on 4 vCPUs, summing to 1.9 min.", "BoltzTraP2, band interpolation and search for valleys (16 atoms, 24 bands, 47 irreducible k-points): 3 s on 4 vCPUs (AMD EPYC).", "Together these used 82 vCPU-minutes."]}}